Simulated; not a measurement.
{"formula": "ZrSnSi2O7", "space_group": "C2", "property": "refractive index and optical absorption", "method": {"name": "r²SCAN by independent particles, moved to HSE06's gap, without excitons, local fields, phonons or spin–orbit coupling", "program": "dft", "known_error": "In our tests on 54 crystals with direct gaps over 1.2 eV, it missed the refractive index measured below the gap by 3% on average, while Abbe numbers were about a quarter too high, and absorption near the edge was often only half the measured."}, "notes": ["Coordinates of k are in the reciprocal axes of the conventional cell.", "The remaining notes are on the crystal's structure and ground state.", "The gap in r²SCAN is typically 20 to 30% too narrow, by our tests."], "values": {"refractive_index_at_long_wavelengths": 1.95, "electronic_permittivity": 3.8, "refractive_index_at_589_nm": 2.0, "refractive_index_at_589_nm_by_polarisation": {"at 21° from c": 1.95, "along b": 2.0, "at 11° from a": 2.06}, "birefringence_at_long_wavelengths": 0.096, "birefringence_at_589_nm": 0.109, "abbe_number": 26, "onset_of_direct_absorption_at_1_per_μm_eV": 4.24, "onset_above_band_gap_eV": 0.02, "onset_of_direct_absorption_at_10_per_μm_eV": 4.57, "direct_absorption_at_589_nm_per_μm": 0, "efficiency_of_an_ideal_solar_cell_0.5_μm_thick_by_direct_absorption_percent": 0.0}, "structure": {"cell": {"a": 7.02, "b": 8.729, "c": 4.664, "beta": 100.35}, "sites": [["Zr", "2a", 0, 0, 0], ["Sn", "2a", 0, 0.3923, 0], ["Si", "4c", 0.2116, 0.6828, 0.4285], ["O", "2b", 0, 0.6304, 0.5], ["O", "4c", 0.1375, 0.1949, 0.2633], ["O", "4c", 0.1836, 0.8407, 0.2375], ["O", "4c", 0.2082, 0.0462, 0.7556]], "relaxed_in": "r²SCAN", "starting_structure": "a calculated one from the Open Quantum Materials Database"}, "ground_state": {"method": "r²SCAN", "program": "dft", "energy_above_hull_meV_per_atom": 100, "magnetic_order": "none"}, "notes_on_the_results": {"notes": ["Every transition is moved up by 0.73 eV, which makes the least direct gap 4.22 eV, as in HSE06. That is also its band gap.", "The transition across r²SCAN's least direct gap, at the zone-boundary point k = (0, 0, 0.5), is weak: its Kane energy 2|p|²/m is 0.98 eV, as a mean over polarisations. The first transition at that point whose mean Kane energy is 1 eV or more lies 2.46 eV higher.", "Some polarisation reaches 1 per μm at 4.22 eV, and at 4.56 eV all of them do, a spread of 0.34 eV. The first polarisation lies at 3° from c and the last at 30° from a, 73° apart.", "Up to 11 eV, the mean ε₂, smoothed by 0.1 eV, has peaks of 3.2 at 5.1 eV, 4.9 at 6.9 eV and 3.7 at 8.0 eV.", "The onsets share the error of HSE06's gap. In our tests on crystals other than halides to which it gave 4 to 6 eV, HSE06 missed 14 measured band gaps by 0.4 eV on average, nearly always too narrow, and 28 edges of absorption by as much, either way."]}, "run_times": {"this_property": ["HSE06 single point with band energies (11 atoms, 36 k-points, bands at 5 k-points): 11 s on 16 vCPUs (AMD EPYC).", "r²SCAN single point with independent-particle optics (11 atoms, 120 k-points, 60-point k-mesh for the optics, 75 bands, k·p interpolation between the k-points): 29 s on 4 vCPUs (AMD EPYC).", "r²SCAN single point with independent-particle optics (11 atoms, 120 k-points, 1 k-point for the optics, 23 empty bands): 16 s on 4 vCPUs (AMD EPYC).", "Together these used 5.9 vCPU-minutes."]}}